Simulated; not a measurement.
{"formula": "C20H10BF2N3S4", "space_group": "P-1", "property": "point defect", "of": {"defect": "O on F's site", "site": ["F", "2i", 0.403, 0.7764, 0.1278]}, "method": {"name": "r²SCAN+rVV10 supercell at one k-point, searched from several starting structures in PBEsol, corrected for its size, and set against HSE06's band edges", "program": "VASP 6.6.1, with our DFT code for the band edges and the permittivity, and pydefect 0.10.1 for the correction", "known_error": "Twenty-four acceptors' levels were 0.26 eV from measured ones on average, and mostly too deep; formation energies were 0.5 eV off for Schottky and Frenkel pairs, nearly all in halides, and a like calculation of neutral oxygen vacancies was 0.8 eV off."}, "notes": ["Only the nearest neighbours are listed, so longer bonds may be left out."], "caution": "Some of these results are doubtful; see the notes after them.", "values": {"host_band_gap_eV": 2.39, "stable_charges": [0, -1], "transition_levels": [{"charges": "0/-1", "above_valence_band_eV": 0.58, "below_conduction_band_eV": 1.81}], "formation_energy_with_fermi_level_at_valence_band_top_eV": {"0": 2.54, "-1": 3.12}, "formation_energy_with_fermi_level_in_mid_gap_eV": 1.93, "growth_for_these_energies": {"chemical_potentials_from_elements_at_0_K_eV": {"O": -3.01, "F": -3.75}, "in_equilibrium_with": ["the phases into which the crystal would decompose, in its place", "elemental C", "solid BN from the Materials Project", "solid (NH₄)₂S₅ from the Materials Project", "solid (NH₄)₂S from OQMD", "solid BNH₃F₃ from the Materials Project", "solid CH₄ from the Materials Project", "solid NH₄B₃O₅ from the Materials Project"]}, "unpaired_electrons": {"0": 1, "-1": 0}}, "structure": {"cell": {"a": 7.409, "b": 11.928, "c": 11.904, "alpha": 64.96, "beta": 84.01, "gamma": 77.34}, "sites": [["C", "2i", 0.049, 0.4396, 0.2525], ["C", "2i", 0.0779, 0.3853, 0.1658], ["C", "2i", 0.1231, 0.293, 0.0117], ["C", "2i", 0.2055, 0.4762, 0.2662], ["C", "2i", 0.2123, 0.9823, 0.7259], ["C", "2i", 0.2243, 0.1115, 0.6675], ["C", "2i", 0.2325, 0.5267, 0.3531], ["C", "2i", 0.2409, 0.3395, 0.5668], ["C", "2i", 0.2458, 0.4682, 0.4829], ["C", "2i", 0.2586, 0.9805, 0.2328], ["C", "2i", 0.2553, 0.3805, 0.1131], ["C", "2i", 0.2627, 0.931, 0.8476], ["C", "2i", 0.2793, 0.6564, 0.4268], ["C", "2i", 0.2842, 0.0379, 0.3081], ["C", "2i", 0.2887, 0.7834, 0.4037], ["C", "2i", 0.2813, 0.328, 0.0245], ["C", "2i", 0.2809, 0.1565, 0.7462], ["C", "2i", 0.2877, 0.2857, 0.69], ["C", "2i", 0.3149, 0.9636, 0.4339], ["C", "2i", 0.3161, 0.835, 0.4837], ["H", "2i", 0.0777, 0.5492, 0.6955], ["H", "2i", 0.0991, 0.2519, 0.9507], ["H", "2i", 0.1664, 0.9295, 0.6833], ["H", "2i", 0.2341, 0.0318, 0.1343], ["H", "2i", 0.2686, 0.8353, 0.9155], ["H", "2i", 0.2817, 0.1383, 0.2683], ["H", "2i", 0.3286, 0.3388, 0.7342], ["H", "2i", 0.3384, 0.0067, 0.4935], ["H", "2i", 0.34, 0.7749, 0.5811], ["H", "2i", 0.4074, 0.3165, 0.9728], ["B", "2i", 0.2491, 0.7742, 0.205], ["N", "2i", 0.2558, 0.6471, 0.3195], ["N", "2i", 0.2621, 0.8568, 0.2806], ["N", "2i", 0.2751, 0.5518, 0.5272], ["S", "2i", 0.0567, 0.6759, 0.8946], ["S", "2i", 0.1838, 0.2305, 0.5207], ["S", "2i", 0.324, 0.0375, 0.8917], ["S", "2i", 0.3892, 0.4442, 0.1715], ["F", "2i", 0.0902, 0.8173, 0.1383], ["F", "2i", 0.403, 0.7764, 0.1278]], "relaxed_in": "r²SCAN+rVV10", "starting_structure": "a measured one from the Crystallography Open Database"}, "ground_state": {"method": "r²SCAN+rVV10", "program": "our DFT code", "energy_above_hull_meV_per_atom": 246, "magnetic_order": "none"}, "notes_on_the_results": {"notes": ["Charges from +1 to −1 were calculated, in a supercell of 160 atoms whose images lie 12.6 Å apart. There, at one mean-value k-point, away from Γ, VASP relaxed ten defect structures with PBEsol, and then, with r²SCAN+rVV10, the best at each charge that the defect held. A relaxation stops, often at its first step in the second functional, once it is predicted to gain under 4 meV more in the first or 8 meV in the second, and that gain is counted. One that runs out of steps may have up to 50 meV left. The size correction (after Kumagai and Oba) uses a static permittivity of 3.0 to 4.6 by axis. Of two sites it is on the one that is lowest at a charge of −1, by 0.16 eV in PBEsol. Its other charges were started only there, and on another site its levels may differ.", "Aligned by the mean electrostatic potential, HSE06's valence-band top lies 0.26 eV below r²SCAN+rVV10's, and its conduction-band bottom 0.35 eV above r²SCAN+rVV10's, whose gap is 1.78 eV with the supercell's settings. Unless it is said below, a deep level stays put while those edges move, so its depth changes by that edge's shift.", "At a charge of 0 the hole has a wide orbital made of the band's own states, so that hole's energy is counted from the valence-band top, and moves with it from r²SCAN to HSE06.", "At a charge of −1, it has 1 B at 1.32 Å, where F had 1 B at 1.39 Å. At a charge of 0, with one unpaired electron and 51% of the atoms' spin on seven C, it has 1 B at 1.32 Å, where F had 1 B at 1.39 Å.", "By these energies the crystal can't form from F₂, H₂ and N₂ at 1000 K and 1 bar (−1.09 eV for F, −0.71 eV for H and −1.03 eV for N), so, of the growths that its competing phases allow, the one that needs the least of those gases is taken, whether or not it is the best. These energies put the crystal 246 meV per atom above its competing phases of other formulas, so it is taken as level with them, which narrows the chemical potentials' range or fixes them.", "The following capture's numbers are only for information, and aren't settled, since a carrier has a wide orbital, which so small a cell confines. At a charge of 0 the defect can capture an electron from the conduction-band bottom, which frees 1.81 eV. The atoms then move, by 3.1 amu^½ Å in mass-weighted distance, and give 0.18 eV to phonons, so the emission peaks at 1.63 eV. Of that relaxation, 0.04 eV is the correction for the cell's size, mostly for the ions' polarisation beyond it. The motion and its forces are only those within the cell. By the forces that set off that motion, the phonons' mean energy is 104 meV, and so the Huang–Rhys factor is 1.7. That makes the band 0.32 eV wide at half its height in the cold, and 0.33 eV at 300 K. The two states' parabolas cross 3.7 eV up, which is the classical barrier to capture without light. Any error in HSE06's gap passes into these energies.", "With the Fermi level at the valence-band top, the formation energy is 2.81 eV at a charge of +1. By these runs that charge is never stable, and in a larger cell the defect may not keep it.", "No growth is in equilibrium with so unstable a crystal. Its own atoms' chemical potentials are on average 0.25 eV higher than those that are used, and one element's may be many times that, which would shift the formation energies, but not the levels.", "The remaining notes are on the crystal's structure and ground state.", "In our tests on crystals of molecules, so narrow a gap in r²SCAN+rVV10 was typically 25 to 40% narrower than HSE06's, which may itself be too narrow."]}, "run_times": {"this_property": ["Our DFT code, r²SCAN single point, 2 runs (80 atoms): 18 s (45 k-points) and 25 s (12 k-points) on 16 vCPUs.", "Our DFT code, r²SCAN single point with band energies, 3 runs (80 atoms): from 16 s (24 k-points, bands at 4 k-points) to 48 s (12 k-points, bands at 45 k-points) on 16 vCPUs, summing to 1.7 min.", "Our DFT code, HSE06 single point with band energies (80 atoms, 8 k-points, bands at 2 k-points): 6.6 min on 32 vCPUs (Intel Xeon).", "Our DFT code, r²SCAN DFPT Γ-point phonons, permittivity and Born charges with their ground state (80 atoms, 24 k-points, further k-points of its own for the field's response): 16 min on 16 vCPUs (Intel Xeon).", "pydefect, finite-size charge corrections, 11 runs: 2 to 3 s each on 4 vCPUs (AMD EPYC), summing to 26 s.", "Its runs, timed or not, include those on the perfect crystal, and any on an element, but not those behind its hull of competing phases."]}}